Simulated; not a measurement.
{"formula": "ZrSiS", "space_group": "P4/nmm", "property": "the optical frequencies, with the atoms that move in each", "method": {"name": "lattice dynamics at Γ, starting from the crystal as relaxed in rVV10", "program": "VASP 6.6.1", "run_in": "rVV10", "as_run": ["VASP calculated the vibrations at Γ from displacements in rVV10, for the relaxed crystal."], "in_general": "The harmonic frequencies at the zone centre of the primitive cell are calculated in the ground state's own method and magnetic order, for a metal or an insulator. They leave out the longitudinal shift, anharmonicity and the rest of the zone, so they can't show that a crystal is stable. Against 15 or more crystals' measurements, r²SCAN's and HSE06's highest frequency was typically 2 or 3% off, more if soft. Our DFT code gives the force constants, or VASP the forces on displaced atoms, from which our own scripts take them. The scripts impose the crystal's symmetry and the acoustic sum rule, and find the modes."}, "notes": ["VASP calculated the vibrations at Γ from displacements in rVV10, for the relaxed crystal."], "structure": {"origin_choice": 2, "cell": {"a": 3.579, "c": 8.212}, "sites": [["Zr", "2c", 0.25, 0.25, 0.2674], ["Si", "2a", 0.75, 0.25, 0], ["S", "2c", 0.25, 0.25, 0.6226]], "relaxed_in": "rVV10", "starting_structure": "a measured one from the Crystallography Open Database"}, "values": {"lowest_optical_vibration_at_Γ_in_cm⁻¹": 128, "highest_vibration_at_Γ_without_the_longitudinal_shift_in_cm⁻¹": 334}, "notes_on_the_results": {"notes": ["Optical vibrations at Γ in cm⁻¹, each with the element that has the largest share of its kinetic energy: 128 (×2, 84% Zr), 188 (×2, 77% Si), 191 (81% Zr), 255 (79% S), 267 (×2, 62% S), 288 (81% S), 299 (×2, 64% S), 300 (100% Si), 324 (×2, 71% Si), 334 (78% Si).", "Each element's frequency in cm⁻¹, if one of its atoms moved in every primitive cell, all in step, with the other atoms held, as a root mean square over sites and directions: Zr 179, Si 271 and S 255. That leaves out the forces between an atom and its own copies, the nearest 3.6 Å away, so an atom that moved alone could be far faster. The root mean square of all the frequencies at Γ, with the three acoustic ones as zero, is 238 cm⁻¹."]}, "run_times": {"this_calculation": ["VASP, rVV10 forces in one displaced cell for Γ phonons, 12 runs (6 atoms, 784 k-points): 1.7 to 4.4 min each on 16 vCPUs, summing to 37 min."]}}